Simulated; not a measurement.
{"material": "amorphous Zr₀.₇Tb₀.₃O₁.₁₃N₀.₄₈ on GaN", "family": "amorphous insulators on GaN and silicon carbide", "design": {"channel": "GaN", "host": "Zr", "guest": "Tb", "share": 0.3, "nitrogen": 0.3}, "what": "one cell of amorphous Zr₀.₇Tb₀.₃O₁.₁₃N₀.₄₈", "formula": "Tb12Zr28N20O44", "method": "Quenched from the melt with the learned potential PET-MAD, which also gave the vibrations, and relaxed with its cell in r²SCAN (our DFT code). The gap with vibrations is from one snapshot, so its difference from the gap at rest is noisy. A gap is at Γ. It passes over one filled level for every 20 anions, and up to as many empty ones that are spread over fewer than ten atoms. The optical permittivity is from r²SCAN in VASP.", "check_against_measurements": {"summary": "Barriers for holes were compared with 18 photoemission values from three groups, mostly of simple oxides on GaN. A change of insulator within one group's values was 0.63 eV off, against 1.03 eV for predicting no change, but among the metal oxides alone it was hardly better than predicting no change. Barriers for electrons failed the same check (1.6 eV off, no better than no change), and oxynitrides, the interface's own dipole and the other properties are unchecked.", "properties": {"barrier for holes": {"bar": "missed, with an error in a change of 0.63 eV, where 0.5 was allowed and predicting no change gives 1.03", "least_change_taken_as_resolved": "0.65 eV"}}, "failed": {"barrier for electrons": "an error in a change of 1.63 eV, against a bar of 0.50 and 1.60 for predicting no change"}}, "known_limit": "Against 12 measured cases on GaN and SiC, ten of this method's conduction edges were within about 0.8 eV, as often high as low. MgO's was about 3 eV too low, and that of an oxide of Al and Ti 1.5 eV too high. So a change in the barrier for electrons between insulators was no better than predicting none. Where our DFT code holds a lanthanide's 4f shell in the core, it uses pslibrary's PAW files with an added f projector. That projector was set by agreement with VASP, so a repeat in VASP isn't wholly independent.", "caveats": ["The learned potential treated Tb as Y. DFT has Tb with its 4f shell in the core, so the edges leave out any 4f levels.", "By our own rule, a cell is partly crystallised if its cations' strongest Bragg peak is over half a perfect crystal's. Glassy ones have 0.15 to 0.4 of it, and some lie between.", "The hybrid's gaps of these glasses can miss those of real films by about 2 eV either way. Silica's is 9.9 eV against a measured 8.9 (Afanas'ev and Stesmans, 2000), and MgO's barriers on GaN are 2.3 eV for holes and 0.1 for electrons, against a measured 1.2 and 2.8 (Supardan and colleagues, 2019)."], "quench_ps": 13.8, "partly_crystallised": false, "density_g_cm3": 6.057, "optical_permittivity_zz": 5.093, "gap_ev": {"r2scan": 3.249, "hse06": 4.06, "dielectric_dependent_pbe0": 4.382, "dielectric_dependent_pbe0_with_vibrations": 4.262}, "cations": {"Tb": {"anions_around": 6.5, "median_bond_angstrom": 2.347}, "Zr": {"anions_around": 5.75, "median_bond_angstrom": 2.142}}, "largest_force_left_ev_angstrom": 0.037, "structure_from_learned_potential": {"lattice_angstrom": [[11.443, 0.0, 0.0], [0.0, 11.443, 0.0], [0.0, 0.0, 11.443]], "sites_fractional": [["O", 0.3518, 0.5941, 0.2421], ["Tb", 0.4556, 0.6298, 0.0801], ["Zr", 0.4319, 0.3925, 0.5492], ["Tb", 0.9476, 0.5487, 0.8442], ["O", 0.5951, 0.0113, 0.5372], ["O", 0.6556, 0.3684, 0.9697], ["O", 0.1555, 0.9497, 0.564], ["Tb", 0.8551, 0.2363, 0.2986], ["Tb", 0.0759, 0.4057, 0.062], ["Zr", 0.3786, 0.8597, 0.8896], ["O", 0.4839, 0.2174, 0.4912], ["N", 0.1585, 0.206, 0.6623], ["Zr", 0.3665, 0.1573, 0.3627], ["Zr", 0.4424, 0.6191, 0.7401], ["O", 0.1139, 0.5916, 0.0808], ["O", 0.2961, 0.735, 0.7737], ["O", 0.5745, 0.4928, 0.7847], ["O", 0.2453, 0.059, 0.1221], ["Zr", 0.3862, 0.4195, 0.2519], ["O", 0.9979, 0.2618, 0.4412], ["Zr", 0.8553, 0.0265, 0.033], ["Tb", 0.7191, 0.7543, 0.9114], ["O", 0.0875, 0.7218, 0.6188], ["O", 0.523, 0.7551, 0.8475], ["N", 0.8399, 0.4205, 0.7297], ["Zr", 0.7104, 0.5352, 0.6687], ["O", 0.983, 0.3699, 0.2288], ["Zr", 0.8998, 0.7612, 0.6357], ["O", 0.9072, 0.0759, 0.5744], ["Zr", 0.6574, 0.1842, 0.5338], ["N", 0.356, 0.5603, 0.578], ["O", 0.0083, 0.9421, 0.0682], ["Zr", 0.5842, 0.2633, 0.1078], ["N", 0.1822, 0.1549, 0.3556], ["O", 0.5183, 0.766, 0.2618], ["N", 0.2286, 0.3466, 0.1732], ["N", 0.4135, 0.9946, 0.3271], ["Zr", 0.8437, 0.9593, 0.4418], ["O", 0.2253, 0.2503, 0.9155], ["O", 0.898, 0.7244, 0.2257], ["N", 0.4686, 0.2084, 0.9653], ["Zr", 0.8341, 0.025, 0.7367], ["Zr", 0.1279, 0.3394, 0.3356], ["O", 0.7061, 0.3473, 0.2259], ["Zr", 0.4158, 0.6568, 0.4048], ["N", 0.8087, 0.6681, 0.7521], ["Tb", 0.7935, 0.2899, 0.8579], ["O", 0.098, 0.4692, 0.6588], ["O", 0.242, 0.714, 0.4277], ["Tb", 0.9376, 0.3986, 0.5613], ["O", 0.3016, 0.363, 0.4123], ["N", 0.314, 0.7582, 0.0267], ["Zr", 0.0843, 0.1158, 0.5198], ["N", 0.0721, 0.7235, 0.873], ["O", 0.7703, 0.3112, 0.458], ["N", 0.3796, 0.3334, 0.7259], ["O", 0.7412, 0.1009, 0.3893], ["N", 0.3762, 0.5351, 0.9016], ["N", 0.8045, 0.5508, 0.5027], ["Zr", 0.0848, 0.0331, 0.2176], ["N", 0.4665, 0.9965, 0.7842], ["N", 0.0018, 0.996, 0.3729], ["O", 0.6954, 0.1286, 0.0491], ["O", 0.8596, 0.6368, 0.9949], ["O", 0.1263, 0.4687, 0.8847], ["Zr", 0.3096, 0.2119, 0.0725], ["Zr", 0.5492, 0.9129, 0.392], ["Zr", 0.9146, 0.6187, 0.3729], ["Zr", 0.5693, 0.0452, 0.9215], ["N", 0.4417, 0.2349, 0.2174], ["O", 0.5843, 0.6705, 0.6463], ["Tb", 0.0023, 0.7488, 0.0689], ["Zr", 0.6797, 0.4556, 0.395], ["O", 0.9652, 0.8977, 0.7352], ["Tb", 0.7621, 0.4906, 0.0861], ["O", 0.7762, 0.886, 0.6038], ["Tb", 0.343, 0.8931, 0.1749], ["O", 0.1635, 0.8742, 0.2553], ["N", 0.9403, 0.7781, 0.4536], ["O", 0.9296, 0.1258, 0.16], ["Tb", 0.3145, 0.1229, 0.7721], ["Zr", 0.1736, 0.5854, 0.543], ["O", 0.7182, 0.1701, 0.7023], ["Zr", 0.7214, 0.7538, 0.204], ["N", 0.7114, 0.946, 0.844], ["O", 0.6429, 0.657, 0.0679], ["O", 0.4794, 0.7987, 0.4988], ["O", 0.6084, 0.3977, 0.5709], ["O", 0.7473, 0.577, 0.2723], ["O", 0.4762, 0.9437, 0.0263], ["Zr", 0.1108, 0.8463, 0.4294], ["O", 0.4895, 0.435, 0.1021], ["O", 0.8923, 0.1154, 0.8815], ["O", 0.232, 0.9597, 0.84], ["Zr", 0.4742, 0.3872, 0.8823], ["Zr", 0.2153, 0.6292, 0.9349], ["Tb", 0.5856, 0.871, 0.6738], ["N", 0.059, 0.5131, 0.4219], ["N", 0.5048, 0.4933, 0.386], ["O", 0.8983, 0.3996, 0.9791], ["Zr", 0.1341, 0.837, 0.7568], ["O", 0.7739, 0.8651, 0.0731], ["O", 0.7199, 0.8701, 0.3361], ["Zr", 0.1984, 0.3545, 0.7582]]}, "structure_after_r2scan": {"lattice_angstrom": [[11.378, -0.086, -0.085], [-0.086, 11.596, -0.295], [-0.085, -0.295, 11.324]], "sites_fractional": [["O", 0.3687, 0.5975, 0.2688], ["Tb", 0.4622, 0.6379, 0.1026], ["Zr", 0.4286, 0.3774, 0.5575], ["Tb", 0.9588, 0.5604, 0.8284], ["O", 0.617, 0.0114, 0.5263], ["O", 0.6575, 0.3736, 0.9747], ["O", 0.1561, 0.949, 0.5541], ["Tb", 0.8403, 0.2458, 0.2824], ["Tb", 0.0697, 0.436, 0.0789], ["Zr", 0.3898, 0.8647, 0.8742], ["O", 0.4764, 0.2046, 0.5003], ["N", 0.1625, 0.2119, 0.6538], ["Zr", 0.3661, 0.1561, 0.3568], ["Zr", 0.4329, 0.6136, 0.7452], ["O", 0.1307, 0.6134, 0.1007], ["O", 0.2908, 0.7331, 0.7722], ["O", 0.5761, 0.5071, 0.7922], ["O", 0.2392, 0.0684, 0.1178], ["Zr", 0.3823, 0.4223, 0.2567], ["O", 0.9904, 0.2488, 0.4182], ["Zr", 0.8491, 0.0266, 0.0251], ["Tb", 0.7221, 0.7545, 0.9135], ["O", 0.0531, 0.6834, 0.6769], ["O", 0.5304, 0.7592, 0.8182], ["N", 0.8346, 0.4221, 0.7287], ["Zr", 0.7091, 0.5293, 0.6688], ["O", 0.9264, 0.4332, 0.2257], ["Zr", 0.8945, 0.7466, 0.6143], ["O", 0.9057, 0.0915, 0.5788], ["Zr", 0.6561, 0.19, 0.5401], ["N", 0.3337, 0.5438, 0.589], ["O", 0.0036, 0.9512, 0.0611], ["Zr", 0.5784, 0.2671, 0.1032], ["N", 0.1817, 0.1418, 0.3591], ["O", 0.5357, 0.7935, 0.2272], ["N", 0.2125, 0.3434, 0.181], ["N", 0.412, 0.9955, 0.3241], ["Zr", 0.8313, 0.9829, 0.4409], ["O", 0.2244, 0.2512, 0.907], ["O", 0.8904, 0.6874, 0.2201], ["N", 0.4655, 0.2106, 0.9544], ["Zr", 0.8432, 0.0236, 0.7393], ["Zr", 0.1374, 0.3256, 0.3485], ["O", 0.6878, 0.3546, 0.2302], ["Zr", 0.4183, 0.6395, 0.4563], ["N", 0.7945, 0.6765, 0.7395], ["Tb", 0.7984, 0.2936, 0.8612], ["O", 0.0914, 0.4623, 0.6668], ["O", 0.2483, 0.715, 0.4576], ["Tb", 0.9362, 0.3825, 0.5604], ["O", 0.3045, 0.3441, 0.413], ["N", 0.3422, 0.7634, 0.0203], ["Zr", 0.0855, 0.107, 0.5191], ["N", 0.0821, 0.7426, 0.9047], ["O", 0.7663, 0.3112, 0.4566], ["N", 0.3837, 0.3334, 0.7326], ["O", 0.7378, 0.1088, 0.3728], ["N", 0.3717, 0.5361, 0.8998], ["N", 0.8139, 0.546, 0.5044], ["Zr", 0.078, 0.0356, 0.2176], ["N", 0.4772, 0.9918, 0.7671], ["N", 0.993, 0.9778, 0.3675], ["O", 0.7006, 0.14, 0.0552], ["O", 0.8683, 0.6412, 0.9822], ["O", 0.1282, 0.4792, 0.8974], ["Zr", 0.3012, 0.2162, 0.0662], ["Zr", 0.5506, 0.9131, 0.3776], ["Zr", 0.9221, 0.5822, 0.3592], ["Zr", 0.5747, 0.057, 0.9047], ["N", 0.4355, 0.2388, 0.2121], ["O", 0.5535, 0.6404, 0.6037], ["Tb", 0.0024, 0.7632, 0.0864], ["Zr", 0.6715, 0.4535, 0.3948], ["O", 0.9667, 0.8947, 0.7268], ["Tb", 0.7779, 0.5005, 0.0926], ["O", 0.7856, 0.8845, 0.5926], ["Tb", 0.3452, 0.9099, 0.1568], ["O", 0.1601, 0.8696, 0.234], ["N", 0.9979, 0.7244, 0.4543], ["O", 0.9403, 0.1365, 0.1599], ["Tb", 0.319, 0.1273, 0.7663], ["Zr", 0.1509, 0.5914, 0.5501], ["O", 0.7129, 0.1635, 0.7107], ["Zr", 0.7205, 0.7519, 0.2082], ["N", 0.73, 0.9526, 0.8621], ["O", 0.6489, 0.652, 0.0613], ["O", 0.4851, 0.8074, 0.4892], ["O", 0.6065, 0.3787, 0.581], ["O", 0.7136, 0.5836, 0.2849], ["O", 0.4777, 0.9633, 0.0101], ["Zr", 0.1252, 0.8405, 0.4118], ["O", 0.4693, 0.4332, 0.0977], ["O", 0.901, 0.1215, 0.8816], ["O", 0.2421, 0.9617, 0.8364], ["Zr", 0.4793, 0.3979, 0.8892], ["Zr", 0.2207, 0.6412, 0.9493], ["Tb", 0.5941, 0.8586, 0.6548], ["N", 0.0679, 0.4833, 0.4274], ["N", 0.4956, 0.4745, 0.404], ["O", 0.9062, 0.4071, 0.9749], ["Zr", 0.1267, 0.8336, 0.773], ["O", 0.7856, 0.8627, 0.0853], ["O", 0.7292, 0.8597, 0.3516], ["Zr", 0.2024, 0.3626, 0.7636]]}, "run_times": ["r²SCAN and HSE06 on the channel's crystal in our DFT code (4 atoms): 11 s on 16 vCPUs (Intel Xeon).", "melt, quench and vibrations of the glass with PET-MAD, 6 runs (104 atoms): 950 to 2,452 s each on 4 vCPUs (AMD EPYC, Intel Xeon).", "r²SCAN relaxation of the glass in our DFT code, 6 runs (104 atoms): 318 to 1,176 s each on 16 vCPUs (Intel Xeon).", "levels of the glass in our DFT code, once with HSE06 and twice with dielectric-dependent PBE0, 6 runs (104 atoms): 382 to 788 s each on 16 vCPUs (Intel Xeon).", "melt and quench of the insulator on the channel with PET-MAD, 10 runs (280 atoms): 781 to 2,419 s each on 16 vCPUs (AMD EPYC, Intel Xeon).", "r²SCAN relaxation of the stack in our DFT code, 10 runs (370 atoms): 454 to 1,360 s each on 16 vCPUs (Intel Xeon)."]}